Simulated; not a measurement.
{"formula": "CuAl3P2Se2", "space_group": "P-4m2", "property": "point defect", "of": {"defect": "Cu on Al's site", "site": ["Al", "1d", 0, 0, 0.5]}, "method": {"name": "HSE06 supercell at one k-point, with the atoms held where r²SCAN left them after a search in PBEsol, and corrected for its size", "program": "VASP 6.6.1, with our DFT code for the band gap and the permittivities, and pydefect 0.10.1 for the correction"}, "notes": ["Where Cu has a partly filled d or f shell, its levels are less sure, since its structures and spins come from semilocal functionals, and a hybrid too can misplace such a shell.", "Only the nearest neighbours are listed, so longer bonds may be left out.", "The remaining notes are on the crystal's structure and ground state.", "r²SCAN puts Cu's and Ag's filled d levels too high, so such a compound's gap is typically 0.6 to 1.1 eV too narrow, and can close."], "caution": "Some of these results are doubtful; see the notes after them.", "values": {"host_band_gap_eV": 1.91, "stable_charges": null, "transition_levels": [{"charges": "0/-1", "above_valence_band_eV": null, "below_conduction_band_eV": null}, {"charges": "-1/-2", "above_valence_band_eV": null, "below_conduction_band_eV": null}]}, "structure": {"cell": {"a": 3.891, "c": 11.126}, "sites": [["Cu", "1a", 0, 0, 0], ["Al", "1d", 0, 0, 0.5], ["Al", "2f", 0.5, 0.5, 0.2558], ["P", "2g", 0, 0.5, 0.3773], ["Se", "2g", 0, 0.5, 0.8731]], "relaxed_in": "r²SCAN", "starting_structure": "a calculated one, made by putting other elements into a structure from the Materials Project or the Crystallography Open Database and relaxing it with the learned potential PET-OMat"}, "ground_state": {"method": "r²SCAN", "program": "our DFT code", "energy_above_hull_meV_per_atom": 6, "magnetic_order": "none"}, "notes_on_the_results": {"notes": ["Charges from 0 to −4 were calculated, in a supercell of 64 atoms whose images lie 11.0 Å apart. There, at one mean-value k-point, away from Γ, VASP relaxed 15 defect structures with PBEsol, and then, with r²SCAN, the best at each charge that the defect held. A relaxation stops, often at its first step in the second functional, once it is predicted to gain under 4 meV more in the first or 8 meV in the second, and that gain is counted. One that runs out of steps may have up to 50 meV left. The size correction (after Kumagai and Oba) uses a static permittivity of 9.1 to 9.2 by axis. Of two sites it is on the one that is lowest at a charge of −2, by 0.32 eV in PBEsol. Its other charges were started only there, and on another site its levels may differ.", "VASP then ran HSE06 on two of the defect's structures and on the perfect cell, with the atoms held. Those are the states that were stable in r²SCAN or might become so, with any other spin that lay lowest in PBEsol but that neither of the two could hold, and the hybrid hasn't tested any other charge. The valence-band top is the perfect cell's highest level, moved by r²SCAN's step from its k-point to the true top, and the gap of 1.9 eV is HSE06's by our DFT code.", "As the Fermi level rises through the gap, the defect's charge seems to go from 0 to −1, then −2. (0/−1) isn't settled: at a charge of 0, a further hole may well be held like the one before it, but this method can't show by how much. (−1/−2) isn't settled: at a charge of −1, no state was found that holds its hole, but with a calculated band mass of 1.1 free-electron masses that would be bound too tightly for a hydrogen-like model. It isn't known whether the defect can turn positive.", "Counting from the valence-band top, the study from r²SCAN's energies, in the same gap, has (0/−1) not settled; (−1/−2) not settled. Not all of that study's levels are settled.", "At a charge of −2, it has 4 P at 2.31 Å, where Al had 4 P at 2.38 Å.", "In HSE06 some of the charge is in a band at a charge of −1, so that state is left out.", "These further numbers aren't settled. A state at a charge of −1 isn't counted, since some of the charge is in a band. If it is counted, then by HSE06's own states, at −1 and −2, (−1/−2) lies 0.47 eV above the valence-band top. The energy of so spread a hole depends on the cell. At its one k-point, the perfect crystal's highest filled level lies 0.06 eV below the valence-band top, and the hole gains up to 0.10 eV by exchange with itself."], "on_the_method": {"known_error": "This sort of defect wasn't checked systematically, but donors' levels deeper than 0.1 eV were 0.3 eV from measured ones on average, and anion vacancies' 0.5 eV."}}, "run_times": {"this_property": ["Our DFT code, r²SCAN single point (8 atoms, 50 k-points): 7 s on 4 vCPUs (AMD EPYC).", "Our DFT code, HSE06 single point with band energies (8 atoms, 147 k-points, bands at 3 k-points): 71 s on 16 vCPUs (AMD EPYC).", "Our DFT code, r²SCAN single point with band energies (8 atoms, 128 k-points, bands at 4 k-points): 8 s on 4 vCPUs (AMD EPYC).", "Our DFT code, r²SCAN DFPT Γ-point phonons, permittivity and Born charges with their ground state (8 atoms, 128 k-points, further k-points of its own for the field's response): 35 s on 16 vCPUs (AMD EPYC).", "pydefect, finite-size charge corrections, 15 runs: 2 to 3 s each on 4 vCPUs, summing to 33 s.", "Its runs, timed or not, include those on the perfect crystal, and the semilocal search for the defect's structures."]}}